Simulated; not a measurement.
{"material": "amorphous Al₀.₈Sn₀.₂O₁.₆ on GaN", "family": "amorphous insulators on GaN and silicon carbide", "design": {"channel": "GaN", "host": "Al", "guest": "Sn", "share": 0.2, "nitrogen": 0}, "what": "one cell of amorphous Al₀.₈Sn₀.₂O₁.₆", "formula": "Al36Sn9O72", "method": "Quenched from the melt with the learned potential PET-MAD, which also gave the vibrations, and relaxed with its cell in r²SCAN (our DFT code). The gap with vibrations is from one snapshot, so its difference from the gap at rest is noisy. A gap is at Γ. It passes over one filled level for every 20 anions, and up to as many empty ones that are spread over fewer than ten atoms. Our DFT code is version 0.2.0, and VASP is version 6.6.1, in our patched build r10. PET-MAD gives forces in two ways, as the gradient of its energy and by a quicker direct prediction, which needn't agree with it. This cell was quenched with the gradient, and the glasses in the method's own check against measurements with the direct forces. The optical permittivity is from r²SCAN in VASP.", "check_against_measurements": {"summary": "Barriers for holes were compared with 18 photoemission values from three groups, mostly of simple oxides on GaN. A change of insulator within one group's values was 0.63 eV off, against 1.03 eV for predicting no change, but among the metal oxides alone it was hardly better than predicting no change. Barriers for electrons failed the same check (1.6 eV off, no better than no change), and oxynitrides, the interface's own dipole and the other properties are unchecked.", "properties": {"barrier for holes": {"bar": "missed, with an error in a change of 0.63 eV, where 0.5 was allowed and predicting no change gives 1.03", "least_change_taken_as_resolved": "0.65 eV"}}, "failed": {"barrier for electrons": "an error in a change of 1.63 eV, against a bar of 0.50 and 1.60 for predicting no change"}}, "known_limit": "Against 12 measured cases on GaN and SiC, ten of this method's conduction edges were within about 0.8 eV, as often high as low. MgO's was about 3 eV too low, and that of an oxide of Al and Ti 1.5 eV too high. So a change in the barrier for electrons between insulators was no better than predicting none.", "caveats": ["By our own rule, a cell is partly crystallised if its cations' strongest Bragg peak is over half a perfect crystal's. Glassy ones have 0.15 to 0.4 of it, and some lie between.", "The hybrid's gaps of these glasses can miss those of real films by about 2 eV either way. Silica's is 9.9 eV against a measured 8.9 (Afanas'ev and Stesmans, 2000), and MgO's barriers on GaN are 2.3 eV for holes and 0.1 for electrons, against a measured 1.2 and 2.8 (Supardan and colleagues, 2019)."], "quench_ps": 14.7, "partly_crystallised": false, "density_g_cm3": 3.945, "optical_permittivity_zz": 3.09, "gap_ev": {"r2scan": 3.245, "hse06": 4.361, "dielectric_dependent_pbe0": 5.854, "dielectric_dependent_pbe0_with_vibrations": 5.578}, "cations": {"Al": {"anions_around": 4.611, "median_bond_angstrom": 1.813}, "Sn": {"anions_around": 5.333, "median_bond_angstrom": 2.049}}, "largest_force_left_ev_angstrom": 0.019, "structure_from_learned_potential": {"lattice_angstrom": [[11.076, 0.0, 0.0], [0.0, 11.076, 0.0], [0.0, 0.0, 11.076]], "sites_fractional": [["O", 0.471, 0.92, 0.0759], ["O", 0.9793, 0.4336, 0.0153], ["O", 0.7692, 0.3612, 0.8815], ["O", 0.0565, 0.9518, 0.5088], ["Al", 0.2167, 0.1571, 0.0592], ["O", 0.1863, 0.111, 0.8877], ["O", 0.6663, 0.6703, 0.3881], ["Al", 0.6914, 0.3128, 0.0136], ["Al", 0.6919, 0.4223, 0.7501], ["Al", 0.441, 0.9265, 0.46], ["O", 0.0161, 0.356, 0.2241], ["Al", 0.0989, 0.3104, 0.5181], ["Al", 0.3124, 0.1086, 0.3458], ["O", 0.4677, 0.9905, 0.8319], ["Al", 0.2478, 0.7288, 0.8136], ["O", 0.5313, 0.4493, 0.3128], ["Al", 0.8265, 0.4108, 0.5207], ["Al", 0.7531, 0.1795, 0.2158], ["Al", 0.0398, 0.5704, 0.9358], ["Al", 0.2932, 0.6699, 0.0725], ["O", 0.5401, 0.619, 0.5946], ["O", 0.9307, 0.2984, 0.4684], ["O", 0.6164, 0.1683, 0.9489], ["O", 0.849, 0.8854, 0.1456], ["Al", 0.9979, 0.0519, 0.6149], ["Al", 0.4967, 0.8059, 0.1824], ["O", 0.4851, 0.3014, 0.4534], ["O", 0.7664, 0.7695, 0.6075], ["O", 0.895, 0.5552, 0.518], ["O", 0.6, 0.6975, 0.1238], ["O", 0.2639, 0.3775, 0.8568], ["Al", 0.1615, 0.2416, 0.7577], ["O", 0.2113, 0.2368, 0.3929], ["Sn", 0.5609, 0.5773, 0.9479], ["Sn", 0.448, 0.2169, 0.6047], ["O", 0.0445, 0.906, 0.2606], ["Al", 0.2015, 0.9167, 0.2372], ["Al", 0.0364, 0.8554, 0.8207], ["O", 0.0558, 0.1589, 0.0586], ["O", 0.0527, 0.6951, 0.5863], ["O", 0.5844, 0.7332, 0.853], ["O", 0.2374, 0.0672, 0.1938], ["O", 0.5942, 0.9116, 0.5185], ["O", 0.8811, 0.1067, 0.2942], ["O", 0.8212, 0.2664, 0.1022], ["Al", 0.3957, 0.6608, 0.5855], ["Sn", 0.5167, 0.1071, 0.099], ["O", 0.1915, 0.8548, 0.7295], ["O", 0.3632, 0.813, 0.5524], ["O", 0.7953, 0.4746, 0.2711], ["O", 0.251, 0.5269, 0.2285], ["O", 0.9773, 0.5111, 0.797], ["Sn", 0.0112, 0.8103, 0.1041], ["Al", 0.282, 0.4341, 0.0024], ["Sn", 0.1764, 0.832, 0.544], ["O", 0.8215, 0.3546, 0.6703], ["Sn", 0.1853, 0.3735, 0.2778], ["O", 0.7939, 0.8979, 0.4005], ["O", 0.3043, 0.6139, 0.7125], ["O", 0.376, 0.5672, 0.4559], ["O", 0.6721, 0.4567, 0.5199], ["Al", 0.3418, 0.0889, 0.8519], ["Al", 0.0441, 0.6055, 0.441], ["O", 0.184, 0.7066, 0.4092], ["Al", 0.6191, 0.075, 0.8116], ["O", 0.0883, 0.1794, 0.615], ["O", 0.4472, 0.1574, 0.2652], ["O", 0.3713, 0.144, 0.0003], ["O", 0.6606, 0.4766, 0.0607], ["O", 0.1134, 0.4544, 0.4324], ["O", 0.5915, 0.1872, 0.7008], ["O", 0.3532, 0.7605, 0.933], ["O", 0.555, 0.4528, 0.8242], ["O", 0.6816, 0.0458, 0.158], ["Al", 0.6547, 0.8274, 0.3932], ["Al", 0.5527, 0.2828, 0.3118], ["Al", 0.4988, 0.8599, 0.9249], ["Al", 0.504, 0.4616, 0.4926], ["O", 0.705, 0.964, 0.7274], ["O", 0.397, 0.0793, 0.4928], ["Al", 0.0087, 0.0842, 0.9116], ["Al", 0.7702, 0.9801, 0.039], ["O", 0.4199, 0.4016, 0.6313], ["Al", 0.6912, 0.624, 0.5574], ["O", 0.9473, 0.6529, 0.0473], ["Al", 0.3021, 0.631, 0.3328], ["O", 0.7027, 0.2259, 0.3643], ["O", 0.1919, 0.7923, 0.1291], ["O", 0.7436, 0.5744, 0.7154], ["Al", 0.295, 0.4479, 0.7159], ["Sn", 0.9382, 0.5203, 0.1805], ["O", 0.2917, 0.9389, 0.367], ["Al", 0.9102, 0.3613, 0.8064], ["O", 0.0962, 0.705, 0.8587], ["O", 0.8556, 0.0705, 0.9501], ["Sn", 0.6448, 0.5579, 0.2343], ["O", 0.1683, 0.3748, 0.6524], ["O", 0.9974, 0.9999, 0.7619], ["O", 0.5234, 0.8738, 0.3187], ["O", 0.8827, 0.7811, 0.8115], ["Al", 0.7242, 0.8249, 0.8059], ["O", 0.3767, 0.7106, 0.2135], ["O", 0.0477, 0.92, 0.967], ["O", 0.8459, 0.0691, 0.5552], ["Al", 0.839, 0.1726, 0.4343], ["O", 0.3184, 0.178, 0.7232], ["Al", 0.8949, 0.9489, 0.2914], ["Al", 0.7454, 0.9357, 0.5731], ["O", 0.0144, 0.2482, 0.8365], ["O", 0.9946, 0.6439, 0.2912], ["O", 0.1853, 0.5632, 0.0061], ["Sn", 0.9092, 0.6444, 0.6871], ["O", 0.2437, 0.3157, 0.1072], ["O", 0.4029, 0.541, 0.0273], ["O", 0.6076, 0.2663, 0.156], ["O", 0.6677, 0.9105, 0.9397], ["Al", 0.9749, 0.2873, 0.0824]]}, "structure_after_r2scan": {"lattice_angstrom": [[11.204, -0.092, 0.144], [-0.092, 10.895, 0.072], [0.144, 0.072, 11.008]], "sites_fractional": [["O", 0.4718, 0.9214, 0.0742], ["O", 0.9845, 0.4292, 0.0127], ["O", 0.7692, 0.3546, 0.8755], ["O", 0.0498, 0.9488, 0.5123], ["Al", 0.2158, 0.154, 0.0609], ["O", 0.1866, 0.1078, 0.8908], ["O", 0.6683, 0.6705, 0.3975], ["Al", 0.6941, 0.3152, 0.0128], ["Al", 0.6907, 0.3981, 0.7355], ["Al", 0.4427, 0.9308, 0.4674], ["O", 0.0159, 0.3528, 0.2236], ["Al", 0.0979, 0.3122, 0.5193], ["Al", 0.3106, 0.1108, 0.3501], ["O", 0.4721, 0.9958, 0.8299], ["Al", 0.2484, 0.7361, 0.8097], ["O", 0.5391, 0.4536, 0.3139], ["Al", 0.8298, 0.4112, 0.5177], ["Al", 0.7505, 0.175, 0.213], ["Al", 0.0434, 0.5683, 0.933], ["Al", 0.2947, 0.6755, 0.0689], ["O", 0.5386, 0.6146, 0.5954], ["O", 0.9321, 0.2998, 0.4612], ["O", 0.6167, 0.1698, 0.9485], ["O", 0.8489, 0.8773, 0.152], ["Al", 0.9938, 0.0517, 0.6171], ["Al", 0.4995, 0.8115, 0.1862], ["O", 0.4863, 0.3037, 0.4535], ["O", 0.7573, 0.7733, 0.6212], ["O", 0.8934, 0.5606, 0.5131], ["O", 0.6148, 0.7165, 0.1397], ["O", 0.2587, 0.3765, 0.8563], ["Al", 0.1601, 0.2387, 0.7597], ["O", 0.2106, 0.2384, 0.3952], ["Sn", 0.5615, 0.5647, 0.9262], ["Sn", 0.4487, 0.2219, 0.6076], ["O", 0.0419, 0.9057, 0.2658], ["Al", 0.198, 0.915, 0.2447], ["Al", 0.035, 0.8536, 0.8211], ["O", 0.0564, 0.1524, 0.0643], ["O", 0.0536, 0.6952, 0.5842], ["O", 0.5801, 0.7299, 0.8451], ["O", 0.2384, 0.0668, 0.1989], ["O", 0.5933, 0.9177, 0.5225], ["O", 0.8783, 0.1059, 0.289], ["O", 0.8209, 0.271, 0.1027], ["Al", 0.3972, 0.6611, 0.5848], ["Sn", 0.5147, 0.108, 0.0988], ["O", 0.1917, 0.8629, 0.7258], ["O", 0.3637, 0.8142, 0.5564], ["O", 0.7945, 0.4788, 0.2695], ["O", 0.2564, 0.5261, 0.2259], ["O", 0.9782, 0.5097, 0.7961], ["Sn", 0.0125, 0.8041, 0.1125], ["Al", 0.2809, 0.4362, 0.0], ["Sn", 0.1787, 0.8381, 0.54], ["O", 0.8334, 0.3484, 0.666], ["Sn", 0.1826, 0.3728, 0.2752], ["O", 0.7902, 0.8977, 0.4055], ["O", 0.3032, 0.6163, 0.7129], ["O", 0.379, 0.5725, 0.4521], ["O", 0.6731, 0.4478, 0.5322], ["Al", 0.3411, 0.0868, 0.8542], ["Al", 0.0456, 0.6104, 0.4369], ["O", 0.1856, 0.7104, 0.4036], ["Al", 0.6193, 0.0854, 0.8084], ["O", 0.088, 0.1784, 0.616], ["O", 0.4464, 0.1585, 0.2671], ["O", 0.3705, 0.1428, 0.0014], ["O", 0.6592, 0.4838, 0.0535], ["O", 0.1118, 0.4573, 0.43], ["O", 0.5983, 0.2071, 0.6992], ["O", 0.3508, 0.769, 0.9282], ["O", 0.5558, 0.4302, 0.8165], ["O", 0.6766, 0.0401, 0.1588], ["Al", 0.6499, 0.8291, 0.396], ["Al", 0.5554, 0.2841, 0.3121], ["Al", 0.5019, 0.8596, 0.9226], ["Al", 0.5059, 0.4662, 0.4914], ["O", 0.7052, 0.9728, 0.7293], ["O", 0.396, 0.0822, 0.4973], ["Al", 0.0071, 0.0789, 0.9179], ["Al", 0.7677, 0.9677, 0.0433], ["O", 0.4127, 0.4052, 0.6287], ["Al", 0.6904, 0.6225, 0.5652], ["O", 0.9477, 0.6501, 0.0436], ["Al", 0.3037, 0.6323, 0.3298], ["O", 0.702, 0.2231, 0.3632], ["O", 0.1924, 0.794, 0.1323], ["O", 0.7439, 0.5651, 0.7171], ["Al", 0.2888, 0.4498, 0.7145], ["Sn", 0.9398, 0.5163, 0.1773], ["O", 0.2816, 0.9405, 0.3788], ["Al", 0.9116, 0.3576, 0.8054], ["O", 0.0984, 0.7043, 0.8538], ["O", 0.8561, 0.0676, 0.9621], ["Sn", 0.6502, 0.567, 0.2315], ["O", 0.1647, 0.3769, 0.6526], ["O", 0.9937, 1.0, 0.7659], ["O", 0.517, 0.8753, 0.3266], ["O", 0.8832, 0.7781, 0.8108], ["Al", 0.7262, 0.8239, 0.799], ["O", 0.3789, 0.7129, 0.2071], ["O", 0.0451, 0.9141, 0.9693], ["O", 0.8465, 0.0713, 0.5543], ["Al", 0.8392, 0.1736, 0.4295], ["O", 0.3182, 0.1767, 0.7243], ["Al", 0.8934, 0.9464, 0.2933], ["Al", 0.7432, 0.9392, 0.5736], ["O", 0.0142, 0.2447, 0.8407], ["O", 0.9999, 0.6454, 0.2826], ["O", 0.1863, 0.5662, 0.006], ["Sn", 0.9091, 0.6411, 0.6874], ["O", 0.2422, 0.3148, 0.1059], ["O", 0.4042, 0.5439, 0.0152], ["O", 0.6089, 0.2668, 0.1552], ["O", 0.6698, 0.8988, 0.9413], ["Al", 0.9748, 0.2812, 0.0821]]}, "run_times": ["r²SCAN and HSE06 on the channel's crystal in our DFT code (4 atoms): 11 s on 16 vCPUs (Intel Xeon).", "melt and quench of the insulator on the channel with PET-MAD, 10 runs (307 atoms): 689 to 3,049 s each on 16 vCPUs (AMD EPYC, Intel Xeon).", "r²SCAN relaxation of the stack in our DFT code, 10 runs (397 atoms): 289 to 475 s each on 16 vCPUs (AMD EPYC, Intel Xeon).", "melt, quench and vibrations of the glass with PET-MAD, on its energy's gradient, 6 runs (117 atoms): 5,423 to 5,804 s each on 4 vCPUs (AMD EPYC).", "r²SCAN relaxation of the glass in our DFT code, 6 runs (117 atoms): 84 to 351 s each on 16 vCPUs (AMD EPYC, Intel Xeon).", "levels of the glass in our DFT code, once with HSE06 and twice with dielectric-dependent PBE0, 6 runs (117 atoms): 170 to 510 s each on 16 vCPUs (AMD EPYC, Intel Xeon)."]}